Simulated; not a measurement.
{"formula": "CePu2N4", "space_group": "Fd-3m", "property": "refractive index and optical absorption", "method": {"name": "r²SCAN by independent particles, moved to HSE06's gap, without excitons, local fields, phonons or spin–orbit coupling", "program": "dft"}, "notes": ["Optical spectrum by independent particles, in the DFT code with r²SCAN, without excitons, local fields, phonons or spin–orbit coupling. Every transition is moved up by 0.89 eV, which makes the least direct gap 1.04 eV, as in HSE06. That is also its band gap.", "The remaining notes are on the crystal's structure and ground state.", "A partly filled 5f shell has several states in r²SCAN, and a calculation can end in one that is up to 0.1 eV per atom above the lowest, with another gap and another ranking of the magnetic orders.", "r²SCAN puts the filled 5f levels of plutonium too high and the empty ones too low, so the real gap may be much wider than r²SCAN's.", "The ground state's two gaps alone don't show whether spin–orbit coupling has inverted the bands.", "r²SCAN can choose the wrong magnetic order, or give one to a crystal that really has none."], "caution": "Some of these results are doubtful; see the notes after them.", "structure": {"origin_choice": 2, "cell": {"a": 9.751}, "sites": [["Ce", "8a", 0.125, 0.125, 0.125], ["Pu", "16d", 0.5, 0.5, 0.5], ["N", "32e", 0.2612, 0.2612, 0.2612]], "relaxed_in": "r²SCAN", "starting_structure": "a calculated one from the Alexandria database"}, "values": {"refractive_index_at_589_nm": null, "onset_of_direct_absorption_at_1_per_μm_eV": null}, "ground_state": {"method": "r²SCAN", "program": "dft", "energy_above_hull_meV_per_atom": 46, "magnetic_order": "antiferromagnetic"}, "notes_on_the_results": {"notes": ["The unshifted direct gap is under 0.15 eV. The dipoles grow as one over that gap, and a shift doesn't shrink them, so the absorption near the edge can be far too high. So none of the figures in these notes is given as a value.", "The transition across r²SCAN's least direct gap is weak: its Kane energy 2|p|²/m is 0.12 eV, as a mean over polarisations. The first one at that point whose mean Kane energy is 1 eV or more lies 1.94 eV higher.", "Averaged over polarisations, absorption reaches 1 per μm (10⁴ cm⁻¹) at 1.04 eV, which is at the band gap of 1.04 eV, and 10 per μm at 1.32 eV. At 589 nm (2.10 eV) it is 28 per μm.", "Some polarisation reaches 1 per μm at 1.04 eV, and at 1.16 eV all of them do, a spread of 0.13 eV.", "Up to 8 eV, the mean ε₂, smoothed by 0.1 eV, has peaks of 14 at 1.7 eV and 8.6 at 3.6 eV.", "With the ions held, the mean permittivity is 12.65 in the static limit, for a long-wave index of 3.56 and a birefringence of 0.261. At 589 nm the mean refractive index is 2.85, with a birefringence of 0.291. That photon's energy lies above the direct gap, so the index there is the real part of a complex one, and can change fast with the wavelength. The mean index doesn't rise from 656 nm to 486, where it is 3.02 and 2.76, so it has no Abbe number.", "Sunlight (AM1.5G) offers 46.2 mA/cm² above the band gap of 1.04 eV, of which a film 500 nm thick on a mirror, with no reflection at its front, absorbs 46.0. With only the radiative loss of a perfect absorber with that gap, the film's efficiency would be 31.6%.", "The shift exceeds the gap that it corrects, so the strength of the absorption near the edge is uncertain. In a magnet one shift for all transitions is crude, and those within an ion's own shell, which colour many such crystals, are missing. Its magnetic order, with its orbitals, has less symmetry than the given structure, and so adds to any difference between polarisations. Domains, or warmth, would average that part out. With Pu, spin–orbit coupling could lower the edge by anything from almost nothing to about 1.2 eV, and no value from this spectrum is corrected for that. If p, d or f levels of Pu form a band edge, spin–orbit coupling mixes them, which can brighten a weak or forbidden transition, though not one that parity forbids, and can shrink the spread between polarisations. r²SCAN misplaces the f levels of Ce and Pu, so the transitions from or to them are unreliable.", "The order of its spins splits polarisations that the given structure makes alike, so the spread of the onsets is unsure, and the birefringence may owe something to that order.", "The remaining notes are on the crystal's structure and ground state.", "The ground state's moments on plutonium are the spins alone, without the orbital moments that spin–orbit coupling brings. The real moments on plutonium, and their order, may be quite different, or they may vanish.", "Against the structure on which the magnetic orders were first compared, the lowest one's relaxation shifts atoms by up to 0.06 Å."], "on_the_method": {"known_error": "Our tests don't cover a spectrum that fails its checks."}}, "run_times": {"this_property": ["HSE06 single point with band energies (28 atoms, 3×3×3 k-mesh, bands at 5 k-points, spin-polarised): 23 min on 16 vCPUs (Intel Xeon).", "HSE06 single point with band energies (28 atoms, 3×3×3 k-mesh, bands at 5 k-points, spin-polarised): 10 min on 32 vCPUs (Intel Xeon).", "PBEsol+U single point, 2 runs (28 atoms, 8 k-points, spin-polarised): 74 to 94 s each on 4 vCPUs (Intel Xeon).", "PBEsol+U search for the lowest filling of the orbitals (28 atoms, 8 k-points, spin-polarised, light settings): 4.4 min on 4 vCPUs (Intel Xeon).", "r²SCAN single point with independent-particle optics, 2 runs (28 atoms, 96 k-points, spin-polarised): 2.6 min (1 k-point for the optics, 177 empty bands) and 32 min (238 empty bands, k·p interpolation between the k-points) on 16 vCPUs (Intel Xeon).", "Together these used 21 vCPU-hours."]}}